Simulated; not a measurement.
{"formula": "Sc3Co2Si2", "space_group": "Pbcm", "property": "orbital make-up of the electronic states", "method": {"name": "r²SCAN, with Löwdin's projections of the states", "program": "our DFT code", "known_error": "In our tests on 61 crystals, our DFT code and VASP agreed within 0.05 eV on a centre and 1 point on a share nine times in ten, but another choice of orbitals often changes a share by 10 to 60% of itself, and typically moves a centre by 0.1 eV, or by 0.3 for an early metal's d and 0.7 for a metal's p."}, "notes": ["Our DFT code projects the states on free atoms' orbitals, made orthogonal by Löwdin's method, and our own script averages over energy, so counts and shares are approximate.", "A shell's centre is the mean energy of the middle 80% of its filled states, over all its element's atoms, and its marks are the means around their 10% and 90% points. Its count includes its share of the bonds, so a formally empty shell has one too.", "Energies are from the Fermi level, and states are counted down to −12 eV, or −17 for Sc 3d and Si 3p. A shell may have gaps between its marks, so its centre is a mean and needn't be a level. Weight in a distant band can pull a mark far out, and the centre too.", "Densities of states are of both spins, and are converged to about 5%, except beside narrow peaks and in dips. Those at the Fermi level are averaged over about 0.1 eV, so beside a steep edge they take in its tail.", "The rest of the states lies in shells that aren't named, such as most elements' outer s, or in no orbital, as between the atoms. Most metals' empty p shells aren't projected on, so their neighbours' counts and shares take in part of that weight.", "The d shell of Sc is wide enough to take in part of the neighbours' states, so its weight in the filled states and at the Fermi level can be too high.", "The remaining notes are on the crystal's structure and ground state.", "r²SCAN puts the magnetic metals Cr, Fe and Co too low in energy beside many of their compounds, so one that has been made can seem unstable, most of all where that element is among its competing phases."], "caution": "The crystal's structure or ground state is in some doubt; see the notes after the results.", "values": {"filled_shells": {"Sc 3d": {"electrons_per_atom": 1.8, "centre_eV": -2.02, "lower_mark_eV": -5.5, "upper_mark_eV": -0.3}, "Co 3d": {"electrons_per_atom": 8.0, "centre_eV": -1.8, "lower_mark_eV": -3.4, "upper_mark_eV": -0.8}, "Si 3p": {"electrons_per_atom": 3.3, "centre_eV": -3.16, "lower_mark_eV": -4.9, "upper_mark_eV": -1.0}}, "states_at_the_fermi_level_per_eV_per_atom": 0.66, "mean_states_per_eV_per_atom_in_ranges_from_the_fermi_level": {"−1.5 to 0 eV": 0.95, "−0.3 to 0 eV": 0.65, "0 to 0.3 eV": 0.71, "0 to 1.5 eV": 0.81}, "shares_at_the_fermi_level_percent": {"Sc 3d": 47, "Co 3d": 25, "Si 3p": 11, "the rest": 17}, "states_at_the_fermi_level_per_eV_per_atom_of_its_element": {"Sc 3d": 0.73, "Co 3d": 0.58, "Si 3p": 0.26}}, "structure": {"cell": {"a": 5.212, "b": 7.234, "c": 11.924}, "sites": [["Sc", "4d", 0.1248, 0.2432, 0.25], ["Sc", "8e", 0.3588, 0.6035, 0.1009], ["Co", "8e", 0.1451, 0.5299, 0.5873], ["Si", "4c", 0.1139, 0.25, 0], ["Si", "4d", 0.3618, 0.8952, 0.25]], "relaxed_in": "r²SCAN", "starting_structure": "a calculated one from the Alexandria database"}, "ground_state": {"method": "r²SCAN", "program": "our DFT code", "energy_above_hull_meV_per_atom": 42, "magnetic_order": "ferromagnetic", "kind_of_order_is_decided_in_this_method": false}, "notes_on_the_results": {"notes": ["Within 1.5 eV of the Fermi level the density of states, per eV and atom and averaged over about 0.1 eV, is highest (1.73) at −1.45 eV. It stays above half of that from −2.28 to −0.78 eV, which reaches beyond those 1.5 eV. Within 1.5 eV of the Fermi level it is lowest (0.50) at −0.35 eV.", "The remaining notes are on the crystal's structure and ground state.", "The magnetic order is undecided, since the lowest states are too close to rank with confidence. DFT often gives a metal weak moments that the real one lacks, so this one's may not be real."]}, "run_times": {"this_property": ["Our DFT code, r²SCAN single point with density of states (28 atoms, 105 k-points, 702-point k-mesh for the density of states, spin-polarised): 6.1 min on 16 vCPUs (Intel Xeon)."]}}